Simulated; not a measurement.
{"formula": "Sr7ZrSi6O21", "space_group": "R-3", "property": "Bader charges", "method": {"name": "r²SCAN, with Bader's analysis of the density", "program": "our DFT code", "known_error": "In our tests on over 100 crystals, our DFT code's and VASP's mean charges of an element differed by 0.01 e in the median, and by about 0.3 e at most, in perchlorates, where our DFT code's match a calculation with all the electrons."}, "notes": ["Sites are numbered by element in the order of the structure's list, and are given only where an element's atoms differ by 0.05 e or more.", "A Bader charge is not an oxidation state: in a salt it's usually smaller, and in an alloy it also counts how the atoms share the space.", "Our own script averages the atoms' charges, and gives any maximum of the density on a bond between two like atoms of a non-metal or metalloid to those atoms.", "The remaining notes are on the crystal's structure and ground state.", "The gap in r²SCAN is typically 20 to 30% too narrow, by our tests."], "values": {"mean_charges_e": {"Sr": 1.67, "Zr": 2.77, "Si": 3.31, "O": -1.63}, "charges_of_unlike_sites_e": {"O1": -1.72, "O2": -1.58, "O3": -1.63, "O4": -1.64}, "mean_basin_volumes_Å3": {"Sr": 17.7, "Zr": 9.9, "Si": 2.8, "O": 17.0}}, "structure": {"cell": {"a": 13.467, "c": 9.712}, "sites": [["Sr", "3a", 0, 0, 0], ["Sr", "18f", 0.0284, 0.4522, 0.3222], ["Zr", "3b", 0, 0, 0.5], ["Si", "18f", 0.0553, 0.2198, 0.2612], ["O", "9e", 0.5, 0, 0], ["O", "18f", 0.0077, 0.8743, 0.6164], ["O", "18f", 0.0355, 0.7412, 0.7845], ["O", "18f", 0.073, 0.8909, 0.1394]], "relaxed_in": "r²SCAN", "starting_structure": "a calculated one from the Materials Project"}, "ground_state": {"method": "r²SCAN", "program": "our DFT code", "energy_above_hull_meV_per_atom": 24, "magnetic_order": "none"}, "run_times": {"this_property": ["Our DFT code, r²SCAN single point with Bader charges (35 atoms, 100 k-points): 22 s on 16 vCPUs (AMD EPYC)."]}}